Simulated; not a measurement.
{"material": "amorphous Mg₀.₆Zr₀.₄O₁.₄ on monolayer MoS₂", "family": "amorphous insulators on monolayer channels", "design": {"channel": "MoS2", "host": "Mg", "guest": "Zr", "share": 0.4, "nitrogen": 0}, "what": "one periodic stack of amorphous Mg₀.₆Zr₀.₄O₁.₄ and monolayer MoS₂, with two interfaces", "formula": "Mg31Mo12Zr21H8O77S24", "method": "A stack is periodic, with one perfect trigonal prismatic sheet of 12 formula units between the two faces of a film of the insulator. The film was melted and quenched alone by the learned potential PET-MAD, with every mass set to 25 u, and four hydrogens on each face, which extra anions balance (two H₂O in an oxide). Restraints kept it within 21 Å, the anions apart, and each hydrogen on an anion near its face. That potential, with D3's dispersion, laid the sheet on the film and set the stack's height. Then r²SCAN+rVV10 relaxed its atoms for up to about eight steps at Γ, and r²SCAN at one other k-point lined up the sheet and the film's middle by the potentials at their atoms. The insulator's edges are medians over 6 cells of the glass alone, which PET-MAD quenched and r²SCAN relaxed. They are from PBE0 with 1/ε∞ of exact exchange, in one snapshot of PET-MAD's zero-point and 300 K vibrations. The sheet is cut from the 2H crystal, as r²SCAN+rVV10 relaxes that. Its edges are the free sheet's in HSE06, each moved as spin–orbit coupling moves r²SCAN's. The code is our DFT code, but for the crystal, the spin–orbit shifts and the glass's ε∞, which are VASP's.", "check_against_measurements": {"summary": "This method failed its check, against 20 barriers for holes by photoemission on MoS₂ and WS₂ of one or more layers. A change of insulator was 1.31 eV off (root mean square), where 0.5 was allowed and predicting no change gives 1.28. The values were 1.0 eV off, and the worst, one each of TiO₂ and ZnO, 2.5 eV. Three changes of channel on silica were 0.95 eV off, against 0.57. Six conduction edges by internal photoemission were from 0.4 eV too low to 1.4 eV too high. These figures are from before hydrogen was tethered to the anions in the melt. The channel's gap, which the barrier for electrons subtracts, is unchecked, as are the density, the permittivity and the bonds.", "properties": {}}, "caveats": ["The barriers rest on the dipoles of the film's faces, which the potential and the assumed amount of hydrogen set, and the standard errors leave that out. The potential feels no long-range field, and nothing keeps a film unpolarised. So a stack's barriers are for the film's middle, between faces whose own can differ by 2 eV. An insulator that is grown on a sheet may meet it quite differently, and its screening of the sheet's gap isn't included.", "A stack has a gap if r²SCAN gives it over 0.3 eV at its one k-point. The others are averaged in, and the mean is unsound if they are the majority.", "By our own rule, a cell is partly crystallised if its cations' strongest Bragg peak is over half a perfect crystal's. Glassy ones have 0.15 to 0.4 of it, and some lie between.", "The hybrid's gaps of these glasses can miss those of real films by about 2 eV either way. Silica's is 9.9 eV against a measured 8.9 (Afanas'ev and Stesmans, 2000).", "The quick quench leaves defects in some films, such as molecules of water, or silicon with under four anions."], "this_stack": {"electron_barrier_ev": 2.886, "hole_barrier_ev": 1.045, "r2scan_gap_at_one_k_point_ev": 1.867}, "mean_of_all_stacks": {"electron_barrier_ev": 2.899, "hole_barrier_ev": 1.03, "percent_with_a_gap": 100.0}, "partly_crystallised": false, "strongest_bragg_peak_of_the_cations": 0.349, "closest_pair_across_without_hydrogen": {"atoms": "S–Mg", "angstrom": 2.73}, "hydrogens_on_no_anion": 0, "quench_ps": 14.7, "structure_from_learned_potential": {"lattice_angstrom": [[11.0, 0.0, 0.0], [-5.5, 9.526, 0.0], [0.0, 0.0, 23.392]], "sites_fractional": [["Mo", 0.161, 0.6774, 0.0548], ["S", 0.8254, 0.3424, 0.9892], ["S", 0.8275, 0.3454, 0.1217], ["Mo", 0.3282, 0.0114, 0.0552], ["S", 0.9955, 0.678, 0.9876], ["S", 0.995, 0.6812, 0.1194], ["Mo", 0.1612, 0.1777, 0.0549], ["S", 0.8268, 0.8448, 0.9871], ["S", 0.8276, 0.8462, 0.1196], ["Mo", 0.3263, 0.5084, 0.0556], ["S", 0.9957, 0.1784, 0.988], ["S", 0.994, 0.1765, 0.1212], ["Mo", 0.4952, 0.8443, 0.0555], ["S", 0.1617, 0.5105, 0.989], ["S", 0.159, 0.5108, 0.1216], ["Mo", 0.4946, 0.3442, 0.0552], ["S", 0.1639, 0.0135, 0.9879], ["S", 0.1603, 0.0106, 0.1212], ["Mo", 0.6623, 0.6776, 0.0544], ["S", 0.3277, 0.3441, 0.9888], ["S", 0.327, 0.3428, 0.122], ["Mo", 0.828, 0.0118, 0.0539], ["S", 0.494, 0.6766, 0.9898], ["S", 0.4943, 0.6744, 0.121], ["Mo", 0.6608, 0.1777, 0.0556], ["S", 0.3284, 0.8444, 0.9892], ["S", 0.3276, 0.8439, 0.1215], ["Mo", 0.8277, 0.5112, 0.0545], ["S", 0.4954, 0.1772, 0.9891], ["S", 0.4942, 0.1777, 0.1221], ["Mo", 0.9947, 0.8463, 0.0534], ["S", 0.6604, 0.5102, 0.988], ["S", 0.663, 0.5123, 0.1213], ["Mo", 0.9932, 0.343, 0.0552], ["S", 0.6606, 0.0116, 0.9885], ["S", 0.6627, 0.0129, 0.1208], ["O", 0.263, 0.8773, 0.5731], ["O", 0.5705, 0.0448, 0.4453], ["O", 0.2967, 0.2491, 0.4714], ["O", 0.6496, 0.9137, 0.3645], ["O", 0.7224, 0.492, 0.3563], ["O", 0.6592, 0.6123, 0.2649], ["O", 0.3906, 0.4726, 0.5394], ["Mg", 0.9024, 0.4644, 0.3647], ["Mg", 0.7838, 0.3843, 0.738], ["O", 0.6164, 0.2654, 0.682], ["Zr", 0.1799, 0.6209, 0.4771], ["Mg", 0.7597, 0.9719, 0.7249], ["O", 0.942, 0.8353, 0.2324], ["O", 0.7872, 0.8875, 0.6565], ["Mg", 0.9807, 0.2578, 0.3267], ["O", 0.4185, 0.1501, 0.7711], ["Zr", 0.2439, 0.1718, 0.3895], ["Mg", 0.16, 0.8635, 0.7219], ["O", 0.7566, 0.3176, 0.4251], ["Mg", 0.2822, 0.7637, 0.6325], ["Mg", 0.3262, 0.959, 0.3228], ["O", 0.9694, 0.3952, 0.7524], ["O", 0.5258, 0.0306, 0.2992], ["Zr", 0.0637, 0.8111, 0.5381], ["O", 0.4536, 0.4237, 0.3824], ["O", 0.8576, 0.0827, 0.8451], ["Zr", 0.9801, 0.2773, 0.82], ["O", 0.3052, 0.7637, 0.3336], ["Zr", 0.529, 0.0711, 0.7252], ["O", 0.3591, 0.2675, 0.6412], ["O", 0.4805, 0.6478, 0.3218], ["O", 0.7503, 0.8339, 0.7818], ["Zr", 0.6308, 0.6193, 0.3576], ["Mg", 0.4112, 0.4865, 0.4567], ["O", 0.4312, 0.2652, 0.8771], ["O", 0.7929, 0.5631, 0.6958], ["Zr", 0.8582, 0.982, 0.3843], ["O", 0.4276, 0.1614, 0.3748], ["O", 0.193, 0.8364, 0.466], ["O", 0.048, 0.0471, 0.428], ["Mg", 0.0959, 0.1334, 0.5057], ["Mg", 0.3296, 0.4873, 0.8036], ["O", 0.3558, 0.9606, 0.6798], ["O", 0.0329, 0.4188, 0.484], ["O", 0.6461, 0.4362, 0.7806], ["Mg", 0.6507, 0.9201, 0.6108], ["O", 0.9073, 0.0615, 0.3041], ["O", 0.8074, 0.2821, 0.3121], ["Zr", 0.7933, 0.1593, 0.4829], ["Mg", 0.6611, 0.0173, 0.8324], ["O", 0.1068, 0.0119, 0.5651], ["Mg", 0.9781, 0.9495, 0.631], ["O", 0.897, 0.3844, 0.6388], ["O", 0.0002, 0.5993, 0.4295], ["Zr", 0.7127, 0.6775, 0.6309], ["O", 0.8651, 0.6699, 0.852], ["Mg", 0.7411, 0.771, 0.4932], ["O", 0.1128, 0.6888, 0.6778], ["O", 0.9594, 0.1844, 0.5363], ["O", 0.6058, 0.4661, 0.6127], ["Zr", 0.2854, 0.1903, 0.8235], ["O", 0.9141, 0.7537, 0.6081], ["O", 0.5867, 0.6101, 0.7068], ["O", 0.7167, 0.0936, 0.6734], ["O", 0.9168, 0.777, 0.4771], ["O", 0.7624, 0.9522, 0.4696], ["O", 0.1719, 0.9685, 0.3579], ["O", 0.1749, 0.3076, 0.8325], ["O", 0.2108, 0.5773, 0.5649], ["O", 0.799, 0.3062, 0.5394], ["O", 0.1951, 0.7714, 0.7943], ["O", 0.0795, 0.4714, 0.3293], ["Mg", 0.5595, 0.8411, 0.439], ["O", 0.5916, 0.6724, 0.4375], ["Zr", 0.4398, 0.9775, 0.5152], ["O", 0.1403, 0.0286, 0.6818], ["O", 0.4779, 0.9515, 0.863], ["O", 0.9794, 0.1373, 0.7395], ["O", 0.8749, 0.1744, 0.4012], ["Zr", 0.4623, 0.3445, 0.5518], ["Zr", 0.2763, 0.5033, 0.3417], ["O", 0.608, 0.4204, 0.4879], ["Mg", 0.4224, 0.6543, 0.5636], ["O", 0.9788, 0.4217, 0.8703], ["Zr", 0.0221, 0.3866, 0.5701], ["Mg", 0.0658, 0.8064, 0.8352], ["Mg", 0.4959, 0.6303, 0.2374], ["Zr", 0.8646, 0.6553, 0.2658], ["O", 0.9742, 0.812, 0.7602], ["Mg", 0.372, 0.7769, 0.8147], ["Mg", 0.5755, 0.2651, 0.8292], ["Zr", 0.1538, 0.65, 0.2712], ["O", 0.8423, 0.7855, 0.3602], ["O", 0.1189, 0.0064, 0.8415], ["Mg", 0.2919, 0.0527, 0.6179], ["O", 0.3443, 0.3468, 0.7487], ["Mg", 0.9387, 0.5852, 0.6363], ["O", 0.6181, 0.8446, 0.2362], ["Zr", 0.775, 0.668, 0.7705], ["O", 0.4094, 0.7776, 0.4993], ["O", 0.9914, 0.6005, 0.5493], ["O", 0.6214, 0.0375, 0.5573], ["Zr", 0.1857, 0.2273, 0.6903], ["Zr", 0.5342, 0.3922, 0.6998], ["Mg", 0.857, 0.4689, 0.4885], ["Mg", 0.9446, 0.9781, 0.8039], ["O", 0.0063, 0.6776, 0.3278], ["Mg", 0.6756, 0.1169, 0.363], ["Mg", 0.9252, 0.2564, 0.688], ["Mg", 0.6987, 0.2223, 0.6107], ["Mg", 0.8296, 0.9196, 0.247], ["O", 0.308, 0.6103, 0.7528], ["Mg", 0.5034, 0.8383, 0.3077], ["O", 0.2863, 0.5539, 0.4248], ["O", 0.962, 0.5629, 0.2295], ["Mg", 0.1278, 0.5971, 0.746], ["O", 0.2869, 0.5733, 0.2509], ["O", 0.2258, 0.8618, 0.2477], ["O", 0.4425, 0.1481, 0.5561], ["O", 0.462, 0.7659, 0.6358], ["O", 0.6928, 0.1974, 0.7923], ["Mg", 0.4816, 0.7177, 0.7138], ["Zr", 0.5849, 0.3346, 0.409], ["Zr", 0.0298, 0.7944, 0.4012], ["O", 0.1825, 0.2897, 0.3422], ["O", 0.4257, 0.6472, 0.8528], ["O", 0.6418, 0.7384, 0.5651], ["O", 0.0933, 0.298, 0.6399], ["O", 0.5525, 0.9066, 0.758], ["H", 0.6048, 0.8904, 0.2035], ["H", 0.5542, 0.0825, 0.2641], ["H", 0.1539, 0.8814, 0.2331], ["H", 0.7961, 0.304, 0.2734], ["H", 0.4644, 0.6574, 0.8903], ["H", 0.8178, 0.6106, 0.8842], ["H", 0.0026, 0.4468, 0.9096], ["H", 0.4484, 0.9542, 0.9012]]}, "structure_after_r2scan": {"lattice_angstrom": [[11.0, 0.0, 0.0], [-5.5, 9.526, 0.0], [0.0, 0.0, 23.392]], "sites_fractional": [["Mo", 0.1695, 0.7114, 0.0556], ["S", 0.8343, 0.377, 0.9889], ["S", 0.8368, 0.3787, 0.1228], ["Mo", 0.3368, 0.0452, 0.0566], ["S", 0.0042, 0.7122, 0.9884], ["S", 0.0038, 0.713, 0.1218], ["Mo", 0.1699, 0.2112, 0.0557], ["S", 0.837, 0.878, 0.988], ["S", 0.8363, 0.8787, 0.1218], ["Mo", 0.3345, 0.542, 0.0551], ["S", 0.0036, 0.2113, 0.9884], ["S", 0.0025, 0.2111, 0.1222], ["Mo", 0.5034, 0.8777, 0.0557], ["S", 0.1693, 0.5447, 0.9889], ["S", 0.1677, 0.5436, 0.1219], ["Mo", 0.5033, 0.3775, 0.0557], ["S", 0.1715, 0.0458, 0.9889], ["S", 0.169, 0.0443, 0.123], ["Mo", 0.671, 0.7107, 0.0552], ["S", 0.3365, 0.3767, 0.9884], ["S", 0.3365, 0.3778, 0.1226], ["Mo", 0.8366, 0.0446, 0.0549], ["S", 0.5034, 0.7108, 0.9893], ["S", 0.5011, 0.7061, 0.121], ["Mo", 0.6697, 0.2118, 0.0564], ["S", 0.3362, 0.8789, 0.99], ["S", 0.3376, 0.8775, 0.1226], ["Mo", 0.8374, 0.5449, 0.0556], ["S", 0.5037, 0.2106, 0.9898], ["S", 0.5033, 0.212, 0.1235], ["Mo", 0.0038, 0.879, 0.0553], ["S", 0.6699, 0.5434, 0.9885], ["S", 0.6713, 0.5446, 0.1224], ["Mo", 0.0017, 0.3774, 0.0553], ["S", 0.6696, 0.0453, 0.9888], ["S", 0.6707, 0.0452, 0.1221], ["O", 0.2627, 0.8669, 0.5733], ["O", 0.5696, 0.0255, 0.443], ["O", 0.3018, 0.2455, 0.4709], ["O", 0.649, 0.8542, 0.3644], ["O", 0.7203, 0.5117, 0.3506], ["O", 0.6759, 0.663, 0.2627], ["O", 0.3856, 0.4616, 0.5396], ["Mg", 0.9038, 0.4653, 0.3644], ["Mg", 0.7806, 0.3724, 0.7367], ["O", 0.6107, 0.253, 0.6824], ["Zr", 0.1765, 0.6119, 0.4782], ["Mg", 0.7582, 0.9602, 0.7251], ["O", 0.9501, 0.838, 0.2341], ["O", 0.7863, 0.8782, 0.6566], ["Mg", 0.9622, 0.2458, 0.3229], ["O", 0.411, 0.1276, 0.7741], ["Zr", 0.2529, 0.1713, 0.3882], ["Mg", 0.1576, 0.8506, 0.7218], ["O", 0.7497, 0.3242, 0.4209], ["Mg", 0.28, 0.7516, 0.6323], ["Mg", 0.3174, 0.9401, 0.3138], ["O", 0.9648, 0.3815, 0.7526], ["O", 0.5266, 0.0242, 0.3065], ["Zr", 0.0642, 0.8023, 0.5388], ["O", 0.4422, 0.4264, 0.3801], ["O", 0.854, 0.0693, 0.8459], ["Zr", 0.9772, 0.2625, 0.8195], ["O", 0.3009, 0.754, 0.3279], ["Zr", 0.5259, 0.0575, 0.7254], ["O", 0.3563, 0.2575, 0.6402], ["O", 0.4626, 0.6319, 0.3165], ["O", 0.7472, 0.8202, 0.7824], ["Zr", 0.6289, 0.644, 0.3571], ["Mg", 0.3989, 0.4795, 0.4569], ["O", 0.4274, 0.2561, 0.8774], ["O", 0.7921, 0.5535, 0.695], ["Zr", 0.8643, 0.9807, 0.3832], ["O", 0.4501, 0.1794, 0.3783], ["O", 0.1999, 0.8339, 0.4666], ["O", 0.0546, 0.0451, 0.4257], ["Mg", 0.0978, 0.1239, 0.5046], ["Mg", 0.3272, 0.4693, 0.8032], ["O", 0.3534, 0.9489, 0.6799], ["O", 0.0303, 0.4086, 0.4835], ["O", 0.642, 0.4241, 0.7794], ["Mg", 0.6469, 0.9092, 0.6105], ["O", 0.8909, 0.0486, 0.302], ["O", 0.7965, 0.2831, 0.3099], ["Zr", 0.7907, 0.1434, 0.4845], ["Mg", 0.6575, 0.0039, 0.8327], ["O", 0.1084, 0.0036, 0.5647], ["Mg", 0.9769, 0.9418, 0.6299], ["O", 0.8924, 0.3718, 0.6385], ["O", 0.0009, 0.5965, 0.4304], ["Zr", 0.7118, 0.6687, 0.631], ["O", 0.863, 0.6496, 0.8509], ["Mg", 0.7438, 0.7586, 0.4941], ["O", 0.1112, 0.6763, 0.6779], ["O", 0.9588, 0.1727, 0.5351], ["O", 0.603, 0.4576, 0.6128], ["Zr", 0.2802, 0.1725, 0.824], ["O", 0.9133, 0.7448, 0.6073], ["O", 0.5851, 0.5993, 0.7068], ["O", 0.7117, 0.0812, 0.6736], ["O", 0.9239, 0.776, 0.4768], ["O", 0.7672, 0.9415, 0.4691], ["O", 0.1895, 0.9702, 0.3587], ["O", 0.1699, 0.2898, 0.8316], ["O", 0.2075, 0.5655, 0.5654], ["O", 0.7965, 0.2938, 0.538], ["O", 0.1918, 0.7552, 0.7951], ["O", 0.0709, 0.459, 0.3266], ["Mg", 0.564, 0.8312, 0.4425], ["O", 0.5875, 0.6559, 0.4418], ["Zr", 0.4332, 0.9664, 0.5122], ["O", 0.1378, 0.0171, 0.6819], ["O", 0.4768, 0.9249, 0.8666], ["O", 0.9765, 0.1259, 0.74], ["O", 0.8542, 0.161, 0.3989], ["Zr", 0.4619, 0.3363, 0.5506], ["Zr", 0.2665, 0.4863, 0.3404], ["O", 0.6181, 0.4245, 0.4916], ["Mg", 0.4208, 0.6439, 0.564], ["O", 0.987, 0.4056, 0.8745], ["Zr", 0.0194, 0.3755, 0.5697], ["Mg", 0.0621, 0.7911, 0.8349], ["Mg", 0.4856, 0.6364, 0.234], ["Zr", 0.8652, 0.6603, 0.2707], ["O", 0.9727, 0.8007, 0.7605], ["Mg", 0.3679, 0.7588, 0.8153], ["Mg", 0.5716, 0.2559, 0.8281], ["Zr", 0.1456, 0.6361, 0.2682], ["O", 0.8561, 0.7893, 0.36], ["O", 0.1138, 0.9904, 0.8439], ["Mg", 0.2924, 0.0435, 0.6176], ["O", 0.3417, 0.3295, 0.7487], ["Mg", 0.9373, 0.5742, 0.636], ["O", 0.601, 0.8508, 0.2356], ["Zr", 0.7725, 0.6552, 0.7697], ["O", 0.407, 0.7663, 0.4999], ["O", 0.9904, 0.5903, 0.5491], ["O", 0.6182, 0.0253, 0.5553], ["Zr", 0.1834, 0.2154, 0.6896], ["Zr", 0.5313, 0.3827, 0.6981], ["Mg", 0.8517, 0.4593, 0.4885], ["Mg", 0.9409, 0.9639, 0.805], ["O", 0.0132, 0.6759, 0.3285], ["Mg", 0.6583, 0.1444, 0.3706], ["Mg", 0.9218, 0.2438, 0.6874], ["Mg", 0.6934, 0.2106, 0.6096], ["Mg", 0.8043, 0.8879, 0.2508], ["O", 0.305, 0.5939, 0.7531], ["Mg", 0.5021, 0.8319, 0.3122], ["O", 0.2782, 0.5469, 0.4224], ["O", 0.9501, 0.5599, 0.2295], ["Mg", 0.1251, 0.5824, 0.7457], ["O", 0.272, 0.5573, 0.2451], ["O", 0.2149, 0.8489, 0.2409], ["O", 0.4425, 0.1388, 0.5548], ["O", 0.4597, 0.754, 0.6363], ["O", 0.6876, 0.184, 0.7934], ["Mg", 0.4781, 0.7044, 0.7138], ["Zr", 0.5898, 0.3637, 0.4082], ["Zr", 0.0382, 0.7951, 0.4014], ["O", 0.1709, 0.2733, 0.3415], ["O", 0.4132, 0.6236, 0.8553], ["O", 0.6415, 0.7297, 0.5652], ["O", 0.0887, 0.284, 0.6391], ["O", 0.5484, 0.8927, 0.7586], ["H", 0.5891, 0.911, 0.2091], ["H", 0.5786, 0.0804, 0.2742], ["H", 0.1378, 0.8655, 0.231], ["H", 0.7928, 0.317, 0.2724], ["H", 0.4603, 0.6412, 0.8913], ["H", 0.8178, 0.5805, 0.8803], ["H", 0.0549, 0.4621, 0.903], ["H", 0.442, 0.9318, 0.9033]]}, "definitions": "The barrier for holes is the channel's valence edge less the insulator's, and that for electrons is the insulator's conduction edge less the channel's. By our own rule, the glass's valence edge passes over one filled level for every 20 anions, which in oxides usually puts it 0.2 to 0.7 eV under the highest, and with nitrogen can put it further. Its conduction edge passes over up to as many empty levels that are spread over fewer than ten atoms.", "run_times": ["r²SCAN and HSE06 on the channel in our DFT code, 2 runs (3 to 12 atoms): 8 to 30 s each on 16 vCPUs (AMD EPYC, Intel Xeon).", "melt, quench and vibrations of the glass with PET-MAD, 6 runs (113 atoms): 1,947 to 2,046 s each on 4 vCPUs (AMD EPYC).", "r²SCAN relaxation of the glass in our DFT code, 6 runs (113 atoms): 136 to 338 s each on 16 vCPUs (AMD EPYC, Intel Xeon).", "levels of the glass in our DFT code, once with HSE06 and twice with dielectric-dependent PBE0, 6 runs (113 atoms): 216 to 600 s each on 16 vCPUs (AMD EPYC, Intel Xeon).", "melt and quench of the film with PET-MAD, 16 runs (137 atoms): 1,889 to 3,010 s each on 4 vCPUs (AMD EPYC).", "relaxation of the sheet on the film with PET-MAD and D3, 16 runs (173 atoms): 485 to 681 s each on 4 vCPUs (AMD EPYC).", "r²SCAN+rVV10 relaxation of the stack in our DFT code, 16 runs (173 atoms): 61 to 144 s each on 16 vCPUs (AMD EPYC, Intel Xeon)."]}